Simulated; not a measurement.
{"series": "F, at the dangling bond that H166 leaves in a stack of Al₂O₃ on Al₀.₂₅Ga₀.₇₅N(0001), and in stacks of the same bonding, by the channel's share of Al", "what_changes": "the channel's share of Al", "about": "These values are gathered from the members' own records, and the series may have further members that aren't given here. A pair of members is compared in the methods that have both. The methods disagree on it if two put it in opposite orders, each by more than any stated margin, and it's otherwise too close to tell if one is within that margin. Signs are counted likewise. A percentage is null where the mean size is within the margin. Agreement between methods doesn't show that they're right.", "quantities": [{"quantity": "the binding energy against the free atoms or radicals, in eV, with the Fermi level at mid-gap in the material that each member names", "methods_and_checks": [{"for": ["0%: a dangling bond on N, backed by three Ga, with GaN"], "about": "Plane-wave PAW DFT, with waves that fade out about a cutoff of 510 eV and end at 561, the one k-point (¼, ¼, ¼) and 0.01 eV of Gaussian smearing. The meta-GGA r²SCAN and the screened hybrid HSE06 each relaxed all the atoms, at a fixed lattice. The learned potential PET-MAD proposed the forms. Each defect is in its lowest held charge, and a group such as OH is whole unless a note says otherwise. A layer's band edges are calculated apart, in the same functional on a k-mesh, and lined up by the potential at its inner atoms. They are the bulk material's, and lack a thin layer's confinement, though a monolayer's are those of the lone sheet. A crystal's have r²SCAN's shift from spin–orbit coupling, which nothing else has, and a glass's lie in the tails of its bands. Against 10 measured activation energies of H₂'s reaction with dangling bonds and of the H's loss, with zero-point terms, HSE06 was 0.35 eV off on average (16% of their size). That missed our marks, but beat predicting no change between like cases. The others' mean misses were: HISS 0.36 eV (17%), r²SCAN 0.39 eV (18%). At the Si and Ge of a channel, its barriers counted from H₂ in the gas were on average 0.33 eV too low (21%), and its energies to free an H atom 0.48 eV too high (18%). Some of the measured barriers count from H₂ dissolved in the oxide, which could move that first error by 0.1 eV (6%) either way. Those are all in Si, SiGe, SiC or SiO₂, and no other material's, passivant's or step's energy was checked. r²SCAN's anharmonic X–H stretches were on average 2.6% from 12 measured ones, some of them on free surfaces. That failed our check, as it did no better between like cases than predicting no change. Against 10 measured levels of dangling bonds at Si and SiC under SiO₂, HSE06 was 0.58 eV off on average (28% of the gap). That failed our check, as it did no better between like cases than predicting no change. On Si its +1/0 levels were on average 0.31 eV too low (28%), and its 0/−1 levels 0.13 eV too high (12%). On SiC those of a C adatom over a second-layer C, which may not be the measured centre, were 2.01 eV too high (62%). On the hollow site, which was tried afterwards, its +1/0 level was 0.43 eV too low (13%), and its 0/−1 level 0.92 eV too high (28%). Against 46 measured levels of main-group defects in bulk crystals, placed in the middle of such stacks' channels, HSE06 gave a value for 43, and was 0.13 eV off on average (7% of the gap). That missed our marks, but beat predicting no change between like cases. Against 24 measured levels of transition metals placed likewise, HSE06 was 0.18 eV off on average (13% of the gap). That passed our check. Against 9 measured levels in insulators, which are less surely assigned, HSE06 gave a value for 7, and was 0.54 eV off on average (8% of the insulator's calculated gap), mostly too low. That missed our marks, but beat predicting no change between like cases. Against 36 measured valence offsets at insulators, HSE06 was 0.73 eV off on average (36% of their size), mostly too low. That missed our marks, but beat predicting no change between like cases. HSE06's isotropic hyperfine couplings were a median of 22% from 9 measured ones. That missed our marks, but beat predicting no change between like cases. For Al₂O₃ on GaN(0001), the HSE06 barrier for holes from GaN into amorphous Al₂O₃, at its (0001) face, is 0.65 eV (60%) under the median of 5 laboratories' measurements, which span 1.4 eV. For Al₂O₃ on GaN(0001), the HSE06 barrier for holes from GaN into amorphous Al₂O₃, at its (000-1) face, is 0.56 eV (28%) under one laboratory's measurement. For Al₂O₃ on GaN(0001), the HSE06 barrier for electrons from GaN into amorphous Al₂O₃, at its (0001) face, is 0.40 eV (18%) under one laboratory's measurement. On Al₂O₃ on GaN(0001): The disorder of so small a cell leaves a built-in field of about 0.9 V/nm in the film, in HSE06, which shifts its levels with depth. The Al₂O₃ has partly ordered, following the crystal, with its O in five planes, so it is no true glass, though its band edges are taken as the glass's."}, {"for": ["25%: a dangling bond on N, backed by three Ga, with Al₀.₂₅Ga₀.₇₅N"], "about": "Plane-wave PAW DFT, with waves that fade out about a cutoff of 510 eV and end at 561, the one k-point (¼, ¼, ¼) and 0.01 eV of Gaussian smearing. The meta-GGA r²SCAN and the screened hybrid HSE06 each relaxed all the atoms, at a fixed lattice. The learned potential PET-MAD proposed the forms. Each defect is in its lowest held charge, and a group such as OH is whole unless a note says otherwise. A layer's band edges are calculated apart, in the same functional on a k-mesh, and lined up by the potential at its inner atoms. They are the bulk material's, and lack a thin layer's confinement, though a monolayer's are those of the lone sheet. A crystal's have r²SCAN's shift from spin–orbit coupling, which nothing else has, and a glass's lie in the tails of its bands. Against 10 measured activation energies of H₂'s reaction with dangling bonds and of the H's loss, with zero-point terms, HSE06 was 0.35 eV off on average (16% of their size). That missed our marks, but beat predicting no change between like cases. The others' mean misses were: HISS 0.36 eV (17%), r²SCAN 0.39 eV (18%). At the Si and Ge of a channel, its barriers counted from H₂ in the gas were on average 0.33 eV too low (21%), and its energies to free an H atom 0.48 eV too high (18%). Some of the measured barriers count from H₂ dissolved in the oxide, which could move that first error by 0.1 eV (6%) either way. Those are all in Si, SiGe, SiC or SiO₂, and no other material's, passivant's or step's energy was checked. r²SCAN's anharmonic X–H stretches were on average 2.6% from 12 measured ones, some of them on free surfaces. That failed our check, as it did no better between like cases than predicting no change. Against 10 measured levels of dangling bonds at Si and SiC under SiO₂, HSE06 was 0.58 eV off on average (28% of the gap). That failed our check, as it did no better between like cases than predicting no change. On Si its +1/0 levels were on average 0.31 eV too low (28%), and its 0/−1 levels 0.13 eV too high (12%). On SiC those of a C adatom over a second-layer C, which may not be the measured centre, were 2.01 eV too high (62%). On the hollow site, which was tried afterwards, its +1/0 level was 0.43 eV too low (13%), and its 0/−1 level 0.92 eV too high (28%). Against 46 measured levels of main-group defects in bulk crystals, placed in the middle of such stacks' channels, HSE06 gave a value for 43, and was 0.13 eV off on average (7% of the gap). That missed our marks, but beat predicting no change between like cases. Against 24 measured levels of transition metals placed likewise, HSE06 was 0.18 eV off on average (13% of the gap). That passed our check. Against 9 measured levels in insulators, which are less surely assigned, HSE06 gave a value for 7, and was 0.54 eV off on average (8% of the insulator's calculated gap), mostly too low. That missed our marks, but beat predicting no change between like cases. Against 36 measured valence offsets at insulators, HSE06 was 0.73 eV off on average (36% of their size), mostly too low. That missed our marks, but beat predicting no change between like cases. HSE06's isotropic hyperfine couplings were a median of 22% from 9 measured ones. That missed our marks, but beat predicting no change between like cases. For Al₂O₃ on Al₀.₂₅Ga₀.₇₅N(0001), the HSE06 barrier for holes from Al₀.₂₅Ga₀.₇₅N into amorphous Al₂O₃, at its (0001) face, is 0.77 eV (77%) under the median of 2 laboratories' measurements. For Al₂O₃ on Al₀.₂₅Ga₀.₇₅N(0001), the HSE06 barrier for electrons from Al₀.₂₅Ga₀.₇₅N into amorphous Al₂O₃, at its (0001) face, is 0.64 eV (30%) under one laboratory's measurement. On Al₂O₃ on Al₀.₂₅Ga₀.₇₅N(0001): The disorder of so small a cell leaves a built-in field of about 0.6 V/nm in the film, in HSE06, which shifts its levels with depth. The Al₂O₃ has partly ordered, following the crystal, with its O in five planes, so it is no true glass, though its band edges are taken as the glass's."}], "members": [{"member": "0%: a dangling bond on N, backed by three Ga, with GaN", "note": "At mid-gap HSE06 has the charge −1 when bare, and −1 with the passivant. The stack was built round an H atom at this site, so a larger passivant may have less room than one that was there as the insulator grew. In HSE06's charge −1 the passivant has left the defect's own atoms, and bonds to Al188 and Al223. In HSE06's charge −2 the passivant has left the defect's own atoms, and bonds to Al188 and Al223. With the passivant: In HSE06's charge −1 and −2 every held start rebonded, so that the defect left the site at which it was made, or spread into the glass. A level to a charge that stayed includes that rearrangement, which needn't be undone when the carrier returns.", "HSE06": 3.01, "HISS": 3.23, "r²SCAN": 3.4}, {"member": "25%: a dangling bond on N, backed by three Ga, with Al₀.₂₅Ga₀.₇₅N", "note": "At mid-gap HSE06 has the charge −1 when bare, and −1 with the passivant. The stack was built round an H atom at this site, so a larger passivant may have less room than one that was there as the insulator grew. In HSE06's charge −1 the passivant has left the defect's own atoms, and bonds to Al188 and Al223. In HSE06's charge −2 the passivant has left the defect's own atoms, and bonds to Al188 and Al223. With the passivant: In HSE06's charge −1 and −2 every held start rebonded, so that the defect left the site at which it was made, or spread into the glass. A level to a charge that stayed includes that rearrangement, which needn't be undone when the carrier returns.", "HSE06": 2.87, "HISS": 3.11, "r²SCAN": 3.27}], "agreement": {"margin": 0.05, "all methods": {"on_each_member's_sign": {"agree": 2, "disagree": 0}, "on_each_pair's_order": {"agree": 1, "disagree": 0}}, "HISS against HSE06": {"on_each_member's_sign": {"agree": 2, "disagree": 0}, "on_each_pair's_order": {"agree": 1, "disagree": 0}, "mean_difference": 0.23, "mean_absolute_difference_as_percent_of_the_mean_size": 7.8, "mean_absolute_difference_in_changes_between_members_as_percent_of_their_mean_size": 14.3}, "r²SCAN against HSE06": {"on_each_member's_sign": {"agree": 2, "disagree": 0}, "on_each_pair's_order": {"agree": 1, "disagree": 0}, "mean_difference": 0.395, "mean_absolute_difference_as_percent_of_the_mean_size": 13.4, "mean_absolute_difference_in_changes_between_members_as_percent_of_their_mean_size": 7.1}}}, {"quantity": "the energy that passivation takes up, in eV, with atoms exchanged with their elements and the Fermi level at mid-gap in the material that each member names", "methods_and_checks": [{"for": ["0%: a dangling bond on N, backed by three Ga, with GaN"], "about": "Plane-wave PAW DFT, with waves that fade out about a cutoff of 510 eV and end at 561, the one k-point (¼, ¼, ¼) and 0.01 eV of Gaussian smearing. The meta-GGA r²SCAN and the screened hybrid HSE06 each relaxed all the atoms, at a fixed lattice. The learned potential PET-MAD proposed the forms. Each defect is in its lowest held charge, and a group such as OH is whole unless a note says otherwise. A layer's band edges are calculated apart, in the same functional on a k-mesh, and lined up by the potential at its inner atoms. They are the bulk material's, and lack a thin layer's confinement, though a monolayer's are those of the lone sheet. A crystal's have r²SCAN's shift from spin–orbit coupling, which nothing else has, and a glass's lie in the tails of its bands. Against 10 measured activation energies of H₂'s reaction with dangling bonds and of the H's loss, with zero-point terms, HSE06 was 0.35 eV off on average (16% of their size). That missed our marks, but beat predicting no change between like cases. The others' mean misses were: HISS 0.36 eV (17%), r²SCAN 0.39 eV (18%). At the Si and Ge of a channel, its barriers counted from H₂ in the gas were on average 0.33 eV too low (21%), and its energies to free an H atom 0.48 eV too high (18%). Some of the measured barriers count from H₂ dissolved in the oxide, which could move that first error by 0.1 eV (6%) either way. Those are all in Si, SiGe, SiC or SiO₂, and no other material's, passivant's or step's energy was checked. r²SCAN's anharmonic X–H stretches were on average 2.6% from 12 measured ones, some of them on free surfaces. That failed our check, as it did no better between like cases than predicting no change. Against 10 measured levels of dangling bonds at Si and SiC under SiO₂, HSE06 was 0.58 eV off on average (28% of the gap). That failed our check, as it did no better between like cases than predicting no change. On Si its +1/0 levels were on average 0.31 eV too low (28%), and its 0/−1 levels 0.13 eV too high (12%). On SiC those of a C adatom over a second-layer C, which may not be the measured centre, were 2.01 eV too high (62%). On the hollow site, which was tried afterwards, its +1/0 level was 0.43 eV too low (13%), and its 0/−1 level 0.92 eV too high (28%). Against 46 measured levels of main-group defects in bulk crystals, placed in the middle of such stacks' channels, HSE06 gave a value for 43, and was 0.13 eV off on average (7% of the gap). That missed our marks, but beat predicting no change between like cases. Against 24 measured levels of transition metals placed likewise, HSE06 was 0.18 eV off on average (13% of the gap). That passed our check. Against 9 measured levels in insulators, which are less surely assigned, HSE06 gave a value for 7, and was 0.54 eV off on average (8% of the insulator's calculated gap), mostly too low. That missed our marks, but beat predicting no change between like cases. Against 36 measured valence offsets at insulators, HSE06 was 0.73 eV off on average (36% of their size), mostly too low. That missed our marks, but beat predicting no change between like cases. HSE06's isotropic hyperfine couplings were a median of 22% from 9 measured ones. That missed our marks, but beat predicting no change between like cases. For Al₂O₃ on GaN(0001), the HSE06 barrier for holes from GaN into amorphous Al₂O₃, at its (0001) face, is 0.65 eV (60%) under the median of 5 laboratories' measurements, which span 1.4 eV. For Al₂O₃ on GaN(0001), the HSE06 barrier for holes from GaN into amorphous Al₂O₃, at its (000-1) face, is 0.56 eV (28%) under one laboratory's measurement. For Al₂O₃ on GaN(0001), the HSE06 barrier for electrons from GaN into amorphous Al₂O₃, at its (0001) face, is 0.40 eV (18%) under one laboratory's measurement. On Al₂O₃ on GaN(0001): The disorder of so small a cell leaves a built-in field of about 0.9 V/nm in the film, in HSE06, which shifts its levels with depth. The Al₂O₃ has partly ordered, following the crystal, with its O in five planes, so it is no true glass, though its band edges are taken as the glass's."}, {"for": ["25%: a dangling bond on N, backed by three Ga, with Al₀.₂₅Ga₀.₇₅N"], "about": "Plane-wave PAW DFT, with waves that fade out about a cutoff of 510 eV and end at 561, the one k-point (¼, ¼, ¼) and 0.01 eV of Gaussian smearing. The meta-GGA r²SCAN and the screened hybrid HSE06 each relaxed all the atoms, at a fixed lattice. The learned potential PET-MAD proposed the forms. Each defect is in its lowest held charge, and a group such as OH is whole unless a note says otherwise. A layer's band edges are calculated apart, in the same functional on a k-mesh, and lined up by the potential at its inner atoms. They are the bulk material's, and lack a thin layer's confinement, though a monolayer's are those of the lone sheet. A crystal's have r²SCAN's shift from spin–orbit coupling, which nothing else has, and a glass's lie in the tails of its bands. Against 10 measured activation energies of H₂'s reaction with dangling bonds and of the H's loss, with zero-point terms, HSE06 was 0.35 eV off on average (16% of their size). That missed our marks, but beat predicting no change between like cases. The others' mean misses were: HISS 0.36 eV (17%), r²SCAN 0.39 eV (18%). At the Si and Ge of a channel, its barriers counted from H₂ in the gas were on average 0.33 eV too low (21%), and its energies to free an H atom 0.48 eV too high (18%). Some of the measured barriers count from H₂ dissolved in the oxide, which could move that first error by 0.1 eV (6%) either way. Those are all in Si, SiGe, SiC or SiO₂, and no other material's, passivant's or step's energy was checked. r²SCAN's anharmonic X–H stretches were on average 2.6% from 12 measured ones, some of them on free surfaces. That failed our check, as it did no better between like cases than predicting no change. Against 10 measured levels of dangling bonds at Si and SiC under SiO₂, HSE06 was 0.58 eV off on average (28% of the gap). That failed our check, as it did no better between like cases than predicting no change. On Si its +1/0 levels were on average 0.31 eV too low (28%), and its 0/−1 levels 0.13 eV too high (12%). On SiC those of a C adatom over a second-layer C, which may not be the measured centre, were 2.01 eV too high (62%). On the hollow site, which was tried afterwards, its +1/0 level was 0.43 eV too low (13%), and its 0/−1 level 0.92 eV too high (28%). Against 46 measured levels of main-group defects in bulk crystals, placed in the middle of such stacks' channels, HSE06 gave a value for 43, and was 0.13 eV off on average (7% of the gap). That missed our marks, but beat predicting no change between like cases. Against 24 measured levels of transition metals placed likewise, HSE06 was 0.18 eV off on average (13% of the gap). That passed our check. Against 9 measured levels in insulators, which are less surely assigned, HSE06 gave a value for 7, and was 0.54 eV off on average (8% of the insulator's calculated gap), mostly too low. That missed our marks, but beat predicting no change between like cases. Against 36 measured valence offsets at insulators, HSE06 was 0.73 eV off on average (36% of their size), mostly too low. That missed our marks, but beat predicting no change between like cases. HSE06's isotropic hyperfine couplings were a median of 22% from 9 measured ones. That missed our marks, but beat predicting no change between like cases. For Al₂O₃ on Al₀.₂₅Ga₀.₇₅N(0001), the HSE06 barrier for holes from Al₀.₂₅Ga₀.₇₅N into amorphous Al₂O₃, at its (0001) face, is 0.77 eV (77%) under the median of 2 laboratories' measurements. For Al₂O₃ on Al₀.₂₅Ga₀.₇₅N(0001), the HSE06 barrier for electrons from Al₀.₂₅Ga₀.₇₅N into amorphous Al₂O₃, at its (0001) face, is 0.64 eV (30%) under one laboratory's measurement. On Al₂O₃ on Al₀.₂₅Ga₀.₇₅N(0001): The disorder of so small a cell leaves a built-in field of about 0.6 V/nm in the film, in HSE06, which shifts its levels with depth. The Al₂O₃ has partly ordered, following the crystal, with its O in five planes, so it is no true glass, though its band edges are taken as the glass's."}], "members": [{"member": "0%: a dangling bond on N, backed by three Ga, with GaN", "note": "At mid-gap HSE06 has the charge −1 when bare, and −1 with the passivant. The stack was built round an H atom at this site, so a larger passivant may have less room than one that was there as the insulator grew. In HSE06's charge −1 the passivant has left the defect's own atoms, and bonds to Al188 and Al223. In HSE06's charge −2 the passivant has left the defect's own atoms, and bonds to Al188 and Al223. With the passivant: In HSE06's charge −1 and −2 every held start rebonded, so that the defect left the site at which it was made, or spread into the glass. A level to a charge that stayed includes that rearrangement, which needn't be undone when the carrier returns.", "HSE06": -2.24, "HISS": -2.58, "r²SCAN": -2.54}, {"member": "25%: a dangling bond on N, backed by three Ga, with Al₀.₂₅Ga₀.₇₅N", "note": "At mid-gap HSE06 has the charge −1 when bare, and −1 with the passivant. The stack was built round an H atom at this site, so a larger passivant may have less room than one that was there as the insulator grew. In HSE06's charge −1 the passivant has left the defect's own atoms, and bonds to Al188 and Al223. In HSE06's charge −2 the passivant has left the defect's own atoms, and bonds to Al188 and Al223. With the passivant: In HSE06's charge −1 and −2 every held start rebonded, so that the defect left the site at which it was made, or spread into the glass. A level to a charge that stayed includes that rearrangement, which needn't be undone when the carrier returns.", "HSE06": -2.09, "HISS": -2.46, "r²SCAN": -2.41}], "agreement": {"margin": 0.05, "all methods": {"on_each_member's_sign": {"agree": 2, "disagree": 0}, "on_each_pair's_order": {"agree": 1, "disagree": 0}}, "HISS against HSE06": {"on_each_member's_sign": {"agree": 2, "disagree": 0}, "on_each_pair's_order": {"agree": 1, "disagree": 0}, "mean_difference": -0.355, "mean_absolute_difference_as_percent_of_the_mean_size": 16.4, "mean_absolute_difference_in_changes_between_members_as_percent_of_their_mean_size": 20.0}, "r²SCAN against HSE06": {"on_each_member's_sign": {"agree": 2, "disagree": 0}, "on_each_pair's_order": {"agree": 1, "disagree": 0}, "mean_difference": -0.31, "mean_absolute_difference_as_percent_of_the_mean_size": 14.3, "mean_absolute_difference_in_changes_between_members_as_percent_of_their_mean_size": 13.3}}}, {"quantity": "the level 0/−1 with the passivant, in eV over the valence edge of the material that each member names", "methods_and_checks": [{"for": ["0%: a dangling bond on N, backed by three Ga, with GaN"], "about": "Plane-wave PAW DFT, with waves that fade out about a cutoff of 510 eV and end at 561, the one k-point (¼, ¼, ¼) and 0.01 eV of Gaussian smearing. The meta-GGA r²SCAN and the screened hybrid HSE06 each relaxed all the atoms, at a fixed lattice. The learned potential PET-MAD proposed the forms. Each defect is in its lowest held charge, and a group such as OH is whole unless a note says otherwise. A layer's band edges are calculated apart, in the same functional on a k-mesh, and lined up by the potential at its inner atoms. They are the bulk material's, and lack a thin layer's confinement, though a monolayer's are those of the lone sheet. A crystal's have r²SCAN's shift from spin–orbit coupling, which nothing else has, and a glass's lie in the tails of its bands. Against 10 measured activation energies of H₂'s reaction with dangling bonds and of the H's loss, with zero-point terms, HSE06 was 0.35 eV off on average (16% of their size). That missed our marks, but beat predicting no change between like cases. The others' mean misses were: HISS 0.36 eV (17%), r²SCAN 0.39 eV (18%). At the Si and Ge of a channel, its barriers counted from H₂ in the gas were on average 0.33 eV too low (21%), and its energies to free an H atom 0.48 eV too high (18%). Some of the measured barriers count from H₂ dissolved in the oxide, which could move that first error by 0.1 eV (6%) either way. Those are all in Si, SiGe, SiC or SiO₂, and no other material's, passivant's or step's energy was checked. r²SCAN's anharmonic X–H stretches were on average 2.6% from 12 measured ones, some of them on free surfaces. That failed our check, as it did no better between like cases than predicting no change. Against 10 measured levels of dangling bonds at Si and SiC under SiO₂, HSE06 was 0.58 eV off on average (28% of the gap). That failed our check, as it did no better between like cases than predicting no change. On Si its +1/0 levels were on average 0.31 eV too low (28%), and its 0/−1 levels 0.13 eV too high (12%). On SiC those of a C adatom over a second-layer C, which may not be the measured centre, were 2.01 eV too high (62%). On the hollow site, which was tried afterwards, its +1/0 level was 0.43 eV too low (13%), and its 0/−1 level 0.92 eV too high (28%). Against 46 measured levels of main-group defects in bulk crystals, placed in the middle of such stacks' channels, HSE06 gave a value for 43, and was 0.13 eV off on average (7% of the gap). That missed our marks, but beat predicting no change between like cases. Against 24 measured levels of transition metals placed likewise, HSE06 was 0.18 eV off on average (13% of the gap). That passed our check. Against 9 measured levels in insulators, which are less surely assigned, HSE06 gave a value for 7, and was 0.54 eV off on average (8% of the insulator's calculated gap), mostly too low. That missed our marks, but beat predicting no change between like cases. Against 36 measured valence offsets at insulators, HSE06 was 0.73 eV off on average (36% of their size), mostly too low. That missed our marks, but beat predicting no change between like cases. HSE06's isotropic hyperfine couplings were a median of 22% from 9 measured ones. That missed our marks, but beat predicting no change between like cases. For Al₂O₃ on GaN(0001), the HSE06 barrier for holes from GaN into amorphous Al₂O₃, at its (0001) face, is 0.65 eV (60%) under the median of 5 laboratories' measurements, which span 1.4 eV. For Al₂O₃ on GaN(0001), the HSE06 barrier for holes from GaN into amorphous Al₂O₃, at its (000-1) face, is 0.56 eV (28%) under one laboratory's measurement. For Al₂O₃ on GaN(0001), the HSE06 barrier for electrons from GaN into amorphous Al₂O₃, at its (0001) face, is 0.40 eV (18%) under one laboratory's measurement. On Al₂O₃ on GaN(0001): The disorder of so small a cell leaves a built-in field of about 0.9 V/nm in the film, in HSE06, which shifts its levels with depth. The Al₂O₃ has partly ordered, following the crystal, with its O in five planes, so it is no true glass, though its band edges are taken as the glass's."}, {"for": ["25%: a dangling bond on N, backed by three Ga, with Al₀.₂₅Ga₀.₇₅N"], "about": "Plane-wave PAW DFT, with waves that fade out about a cutoff of 510 eV and end at 561, the one k-point (¼, ¼, ¼) and 0.01 eV of Gaussian smearing. The meta-GGA r²SCAN and the screened hybrid HSE06 each relaxed all the atoms, at a fixed lattice. The learned potential PET-MAD proposed the forms. Each defect is in its lowest held charge, and a group such as OH is whole unless a note says otherwise. A layer's band edges are calculated apart, in the same functional on a k-mesh, and lined up by the potential at its inner atoms. They are the bulk material's, and lack a thin layer's confinement, though a monolayer's are those of the lone sheet. A crystal's have r²SCAN's shift from spin–orbit coupling, which nothing else has, and a glass's lie in the tails of its bands. Against 10 measured activation energies of H₂'s reaction with dangling bonds and of the H's loss, with zero-point terms, HSE06 was 0.35 eV off on average (16% of their size). That missed our marks, but beat predicting no change between like cases. The others' mean misses were: HISS 0.36 eV (17%), r²SCAN 0.39 eV (18%). At the Si and Ge of a channel, its barriers counted from H₂ in the gas were on average 0.33 eV too low (21%), and its energies to free an H atom 0.48 eV too high (18%). Some of the measured barriers count from H₂ dissolved in the oxide, which could move that first error by 0.1 eV (6%) either way. Those are all in Si, SiGe, SiC or SiO₂, and no other material's, passivant's or step's energy was checked. r²SCAN's anharmonic X–H stretches were on average 2.6% from 12 measured ones, some of them on free surfaces. That failed our check, as it did no better between like cases than predicting no change. Against 10 measured levels of dangling bonds at Si and SiC under SiO₂, HSE06 was 0.58 eV off on average (28% of the gap). That failed our check, as it did no better between like cases than predicting no change. On Si its +1/0 levels were on average 0.31 eV too low (28%), and its 0/−1 levels 0.13 eV too high (12%). On SiC those of a C adatom over a second-layer C, which may not be the measured centre, were 2.01 eV too high (62%). On the hollow site, which was tried afterwards, its +1/0 level was 0.43 eV too low (13%), and its 0/−1 level 0.92 eV too high (28%). Against 46 measured levels of main-group defects in bulk crystals, placed in the middle of such stacks' channels, HSE06 gave a value for 43, and was 0.13 eV off on average (7% of the gap). That missed our marks, but beat predicting no change between like cases. Against 24 measured levels of transition metals placed likewise, HSE06 was 0.18 eV off on average (13% of the gap). That passed our check. Against 9 measured levels in insulators, which are less surely assigned, HSE06 gave a value for 7, and was 0.54 eV off on average (8% of the insulator's calculated gap), mostly too low. That missed our marks, but beat predicting no change between like cases. Against 36 measured valence offsets at insulators, HSE06 was 0.73 eV off on average (36% of their size), mostly too low. That missed our marks, but beat predicting no change between like cases. HSE06's isotropic hyperfine couplings were a median of 22% from 9 measured ones. That missed our marks, but beat predicting no change between like cases. For Al₂O₃ on Al₀.₂₅Ga₀.₇₅N(0001), the HSE06 barrier for holes from Al₀.₂₅Ga₀.₇₅N into amorphous Al₂O₃, at its (0001) face, is 0.77 eV (77%) under the median of 2 laboratories' measurements. For Al₂O₃ on Al₀.₂₅Ga₀.₇₅N(0001), the HSE06 barrier for electrons from Al₀.₂₅Ga₀.₇₅N into amorphous Al₂O₃, at its (0001) face, is 0.64 eV (30%) under one laboratory's measurement. On Al₂O₃ on Al₀.₂₅Ga₀.₇₅N(0001): The disorder of so small a cell leaves a built-in field of about 0.6 V/nm in the film, in HSE06, which shifts its levels with depth. The Al₂O₃ has partly ordered, following the crystal, with its O in five planes, so it is no true glass, though its band edges are taken as the glass's."}], "members": [{"member": "0%: a dangling bond on N, backed by three Ga, with GaN", "note": "The stack was built round an H atom at this site, so a larger passivant may have less room than one that was there as the insulator grew. In HSE06's charge −1 the passivant has left the defect's own atoms, and bonds to Al188 and Al223. In HSE06's charge −2 the passivant has left the defect's own atoms, and bonds to Al188 and Al223. With the passivant: In HSE06's charge −1 and −2 every held start rebonded, so that the defect left the site at which it was made, or spread into the glass. A level to a charge that stayed includes that rearrangement, which needn't be undone when the carrier returns.", "HSE06": 0.91, "HISS": 1.07, "TASK": 0.11, "r²SCAN": 0.14}, {"member": "25%: a dangling bond on N, backed by three Ga, with Al₀.₂₅Ga₀.₇₅N", "note": "The stack was built round an H atom at this site, so a larger passivant may have less room than one that was there as the insulator grew. In HSE06's charge −1 the passivant has left the defect's own atoms, and bonds to Al188 and Al223. In HSE06's charge −2 the passivant has left the defect's own atoms, and bonds to Al188 and Al223. With the passivant: In HSE06's charge −1 and −2 every held start rebonded, so that the defect left the site at which it was made, or spread into the glass. A level to a charge that stayed includes that rearrangement, which needn't be undone when the carrier returns.", "HSE06": 1.26, "HISS": 1.43, "TASK": 0.5, "r²SCAN": 0.49}], "agreement": {"margin": 0.05, "HISS against HSE06": {"on_each_member's_sign": {"agree": 2, "disagree": 0}, "on_each_pair's_order": {"agree": 1, "disagree": 0}, "mean_difference": 0.165, "mean_absolute_difference_as_percent_of_the_mean_size": 15.2, "mean_absolute_difference_in_changes_between_members_as_percent_of_their_mean_size": 2.9}, "TASK against HSE06": {"on_each_member's_sign": {"agree": 2, "disagree": 0}, "on_each_pair's_order": {"agree": 1, "disagree": 0}, "mean_difference": -0.78, "mean_absolute_difference_as_percent_of_the_mean_size": 71.9, "mean_absolute_difference_in_changes_between_members_as_percent_of_their_mean_size": 11.4}, "r²SCAN against HSE06": {"on_each_member's_sign": {"agree": 2, "disagree": 0}, "on_each_pair's_order": {"agree": 1, "disagree": 0}, "mean_difference": -0.77, "mean_absolute_difference_as_percent_of_the_mean_size": 71.0, "mean_absolute_difference_in_changes_between_members_as_percent_of_their_mean_size": 0.0}}}, {"quantity": "the level −1/−2 with the passivant, in eV over the valence edge of the material that each member names", "methods_and_checks": [{"for": ["0%: a dangling bond on N, backed by three Ga, with GaN"], "about": "Plane-wave PAW DFT, with waves that fade out about a cutoff of 510 eV and end at 561, the one k-point (¼, ¼, ¼) and 0.01 eV of Gaussian smearing. The meta-GGA r²SCAN and the screened hybrid HSE06 each relaxed all the atoms, at a fixed lattice. The learned potential PET-MAD proposed the forms. Each defect is in its lowest held charge, and a group such as OH is whole unless a note says otherwise. A layer's band edges are calculated apart, in the same functional on a k-mesh, and lined up by the potential at its inner atoms. They are the bulk material's, and lack a thin layer's confinement, though a monolayer's are those of the lone sheet. A crystal's have r²SCAN's shift from spin–orbit coupling, which nothing else has, and a glass's lie in the tails of its bands. Against 10 measured activation energies of H₂'s reaction with dangling bonds and of the H's loss, with zero-point terms, HSE06 was 0.35 eV off on average (16% of their size). That missed our marks, but beat predicting no change between like cases. The others' mean misses were: HISS 0.36 eV (17%), r²SCAN 0.39 eV (18%). At the Si and Ge of a channel, its barriers counted from H₂ in the gas were on average 0.33 eV too low (21%), and its energies to free an H atom 0.48 eV too high (18%). Some of the measured barriers count from H₂ dissolved in the oxide, which could move that first error by 0.1 eV (6%) either way. Those are all in Si, SiGe, SiC or SiO₂, and no other material's, passivant's or step's energy was checked. r²SCAN's anharmonic X–H stretches were on average 2.6% from 12 measured ones, some of them on free surfaces. That failed our check, as it did no better between like cases than predicting no change. Against 10 measured levels of dangling bonds at Si and SiC under SiO₂, HSE06 was 0.58 eV off on average (28% of the gap). That failed our check, as it did no better between like cases than predicting no change. On Si its +1/0 levels were on average 0.31 eV too low (28%), and its 0/−1 levels 0.13 eV too high (12%). On SiC those of a C adatom over a second-layer C, which may not be the measured centre, were 2.01 eV too high (62%). On the hollow site, which was tried afterwards, its +1/0 level was 0.43 eV too low (13%), and its 0/−1 level 0.92 eV too high (28%). Against 46 measured levels of main-group defects in bulk crystals, placed in the middle of such stacks' channels, HSE06 gave a value for 43, and was 0.13 eV off on average (7% of the gap). That missed our marks, but beat predicting no change between like cases. Against 24 measured levels of transition metals placed likewise, HSE06 was 0.18 eV off on average (13% of the gap). That passed our check. Against 9 measured levels in insulators, which are less surely assigned, HSE06 gave a value for 7, and was 0.54 eV off on average (8% of the insulator's calculated gap), mostly too low. That missed our marks, but beat predicting no change between like cases. Against 36 measured valence offsets at insulators, HSE06 was 0.73 eV off on average (36% of their size), mostly too low. That missed our marks, but beat predicting no change between like cases. HSE06's isotropic hyperfine couplings were a median of 22% from 9 measured ones. That missed our marks, but beat predicting no change between like cases. For Al₂O₃ on GaN(0001), the HSE06 barrier for holes from GaN into amorphous Al₂O₃, at its (0001) face, is 0.65 eV (60%) under the median of 5 laboratories' measurements, which span 1.4 eV. For Al₂O₃ on GaN(0001), the HSE06 barrier for holes from GaN into amorphous Al₂O₃, at its (000-1) face, is 0.56 eV (28%) under one laboratory's measurement. For Al₂O₃ on GaN(0001), the HSE06 barrier for electrons from GaN into amorphous Al₂O₃, at its (0001) face, is 0.40 eV (18%) under one laboratory's measurement. On Al₂O₃ on GaN(0001): The disorder of so small a cell leaves a built-in field of about 0.9 V/nm in the film, in HSE06, which shifts its levels with depth. The Al₂O₃ has partly ordered, following the crystal, with its O in five planes, so it is no true glass, though its band edges are taken as the glass's."}, {"for": ["25%: a dangling bond on N, backed by three Ga, with Al₀.₂₅Ga₀.₇₅N"], "about": "Plane-wave PAW DFT, with waves that fade out about a cutoff of 510 eV and end at 561, the one k-point (¼, ¼, ¼) and 0.01 eV of Gaussian smearing. The meta-GGA r²SCAN and the screened hybrid HSE06 each relaxed all the atoms, at a fixed lattice. The learned potential PET-MAD proposed the forms. Each defect is in its lowest held charge, and a group such as OH is whole unless a note says otherwise. A layer's band edges are calculated apart, in the same functional on a k-mesh, and lined up by the potential at its inner atoms. They are the bulk material's, and lack a thin layer's confinement, though a monolayer's are those of the lone sheet. A crystal's have r²SCAN's shift from spin–orbit coupling, which nothing else has, and a glass's lie in the tails of its bands. Against 10 measured activation energies of H₂'s reaction with dangling bonds and of the H's loss, with zero-point terms, HSE06 was 0.35 eV off on average (16% of their size). That missed our marks, but beat predicting no change between like cases. The others' mean misses were: HISS 0.36 eV (17%), r²SCAN 0.39 eV (18%). At the Si and Ge of a channel, its barriers counted from H₂ in the gas were on average 0.33 eV too low (21%), and its energies to free an H atom 0.48 eV too high (18%). Some of the measured barriers count from H₂ dissolved in the oxide, which could move that first error by 0.1 eV (6%) either way. Those are all in Si, SiGe, SiC or SiO₂, and no other material's, passivant's or step's energy was checked. r²SCAN's anharmonic X–H stretches were on average 2.6% from 12 measured ones, some of them on free surfaces. That failed our check, as it did no better between like cases than predicting no change. Against 10 measured levels of dangling bonds at Si and SiC under SiO₂, HSE06 was 0.58 eV off on average (28% of the gap). That failed our check, as it did no better between like cases than predicting no change. On Si its +1/0 levels were on average 0.31 eV too low (28%), and its 0/−1 levels 0.13 eV too high (12%). On SiC those of a C adatom over a second-layer C, which may not be the measured centre, were 2.01 eV too high (62%). On the hollow site, which was tried afterwards, its +1/0 level was 0.43 eV too low (13%), and its 0/−1 level 0.92 eV too high (28%). Against 46 measured levels of main-group defects in bulk crystals, placed in the middle of such stacks' channels, HSE06 gave a value for 43, and was 0.13 eV off on average (7% of the gap). That missed our marks, but beat predicting no change between like cases. Against 24 measured levels of transition metals placed likewise, HSE06 was 0.18 eV off on average (13% of the gap). That passed our check. Against 9 measured levels in insulators, which are less surely assigned, HSE06 gave a value for 7, and was 0.54 eV off on average (8% of the insulator's calculated gap), mostly too low. That missed our marks, but beat predicting no change between like cases. Against 36 measured valence offsets at insulators, HSE06 was 0.73 eV off on average (36% of their size), mostly too low. That missed our marks, but beat predicting no change between like cases. HSE06's isotropic hyperfine couplings were a median of 22% from 9 measured ones. That missed our marks, but beat predicting no change between like cases. For Al₂O₃ on Al₀.₂₅Ga₀.₇₅N(0001), the HSE06 barrier for holes from Al₀.₂₅Ga₀.₇₅N into amorphous Al₂O₃, at its (0001) face, is 0.77 eV (77%) under the median of 2 laboratories' measurements. For Al₂O₃ on Al₀.₂₅Ga₀.₇₅N(0001), the HSE06 barrier for electrons from Al₀.₂₅Ga₀.₇₅N into amorphous Al₂O₃, at its (0001) face, is 0.64 eV (30%) under one laboratory's measurement. On Al₂O₃ on Al₀.₂₅Ga₀.₇₅N(0001): The disorder of so small a cell leaves a built-in field of about 0.6 V/nm in the film, in HSE06, which shifts its levels with depth. The Al₂O₃ has partly ordered, following the crystal, with its O in five planes, so it is no true glass, though its band edges are taken as the glass's."}], "members": [{"member": "0%: a dangling bond on N, backed by three Ga, with GaN", "note": "The stack was built round an H atom at this site, so a larger passivant may have less room than one that was there as the insulator grew. In HSE06's charge −1 the passivant has left the defect's own atoms, and bonds to Al188 and Al223. In HSE06's charge −2 the passivant has left the defect's own atoms, and bonds to Al188 and Al223. With the passivant: In HSE06's charge −1 and −2 every held start rebonded, so that the defect left the site at which it was made, or spread into the glass. A level to a charge that stayed includes that rearrangement, which needn't be undone when the carrier returns.", "HSE06": 1.68, "HISS": 2.15, "TASK": 1.13, "r²SCAN": 1.15}, {"member": "25%: a dangling bond on N, backed by three Ga, with Al₀.₂₅Ga₀.₇₅N", "note": "The stack was built round an H atom at this site, so a larger passivant may have less room than one that was there as the insulator grew. In HSE06's charge −1 the passivant has left the defect's own atoms, and bonds to Al188 and Al223. In HSE06's charge −2 the passivant has left the defect's own atoms, and bonds to Al188 and Al223. With the passivant: In HSE06's charge −1 and −2 every held start rebonded, so that the defect left the site at which it was made, or spread into the glass. A level to a charge that stayed includes that rearrangement, which needn't be undone when the carrier returns.", "HSE06": 1.94, "HISS": 2.43, "TASK": 1.39, "r²SCAN": 1.41}], "agreement": {"margin": 0.05, "HISS against HSE06": {"on_each_member's_sign": {"agree": 2, "disagree": 0}, "on_each_pair's_order": {"agree": 1, "disagree": 0}, "mean_difference": 0.48, "mean_absolute_difference_as_percent_of_the_mean_size": 26.5, "mean_absolute_difference_in_changes_between_members_as_percent_of_their_mean_size": 7.7}, "TASK against HSE06": {"on_each_member's_sign": {"agree": 2, "disagree": 0}, "on_each_pair's_order": {"agree": 1, "disagree": 0}, "mean_difference": -0.55, "mean_absolute_difference_as_percent_of_the_mean_size": 30.4, "mean_absolute_difference_in_changes_between_members_as_percent_of_their_mean_size": 0.0}, "r²SCAN against HSE06": {"on_each_member's_sign": {"agree": 2, "disagree": 0}, "on_each_pair's_order": {"agree": 1, "disagree": 0}, "mean_difference": -0.53, "mean_absolute_difference_as_percent_of_the_mean_size": 29.3, "mean_absolute_difference_in_changes_between_members_as_percent_of_their_mean_size": 0.0}}}]}